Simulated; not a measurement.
{"series": "A metal's adatom takes a ligand from the terrace and desorbs (the metal and its face: Mo on Mo(110); the atoms of that element that it already has: 2; its other ligands, which are O atoms: 1; the atoms of that element on the cell's terrace: 4)", "what_changes": "the element that it takes", "about": "These values are gathered from the members' own records, and the series may have further members that aren't given here. A pair of members is compared in the methods that have both. The methods disagree on it if two put it in opposite orders, each by more than any stated margin, and it's otherwise too close to tell if one is within that margin. Signs are counted likewise. A percentage is null where the mean size is within the margin. Agreement between methods doesn't show that they're right.", "quantities": [{"quantity": "the barrier to the ligand's uptake, from the lowest earlier minimum, in eV"}, {"quantity": "the reaction energy of the ligand's uptake, to the lowest adsorbed product found, in eV", "methods_and_checks": ["Plane-wave PAW DFT on slabs in the DFT code, with no zero-point terms. A learned potential proposed the structures, r²SCAN+rVV10 converged them, and any other method is a single point on those. This sort of step hasn't been checked against measurements. In a related check of 14 measured bonds of H, O, Cl and I atoms to metals, r²SCAN+rVV10 overbound by a mean 12% (28% in the four with a halogen), where RPBE erred by 5%. RPBE has no dispersion term, so can put a state that dispersion binds, as it does a large adsorbed molecule, far too high. The methods' agreement is therefore also counted without it."]}, {"quantity": "the desorption energy of the lowest adsorbed product found, in eV", "methods_and_checks": ["Plane-wave PAW DFT on slabs in the DFT code, with no zero-point terms. A learned potential proposed the structures, r²SCAN+rVV10 converged them, and any other method is a single point on those. This sort of step hasn't been checked against measurements. In a related check of 14 measured bonds of H, O, Cl and I atoms to metals, r²SCAN+rVV10 overbound by a mean 12% (28% in the four with a halogen), where RPBE erred by 5%. RPBE has no dispersion term, so can put a state that dispersion binds, as it does a large adsorbed molecule, far too high. The methods' agreement is therefore also counted without it."], "agreement": {"margin": 0.03, "all methods but RPBE": {"on_each_pair's_order": {"agree": 1, "disagree": 0}}, "all methods": {"on_each_pair's_order": {"agree": 1, "disagree": 0}}, "rev-vdW-DF2 against r²SCAN+rVV10": {"on_each_pair's_order": {"agree": 1, "disagree": 0}, "mean_difference": -0.46, "mean_absolute_difference_as_percent_of_the_mean_size": 8.7}, "RPBE against r²SCAN+rVV10": {"on_each_pair's_order": {"agree": 1, "disagree": 0}, "mean_difference": -2.39, "mean_absolute_difference_as_percent_of_the_mean_size": 45.2}}}, {"quantity": "the reaction energy, to the product in the gas, in eV", "methods_and_checks": ["Plane-wave PAW DFT on slabs in the DFT code, with no zero-point terms. A learned potential proposed the structures, r²SCAN+rVV10 converged them, and any other method is a single point on those. This sort of step hasn't been checked against measurements. In a related check of 14 measured bonds of H, O, Cl and I atoms to metals, r²SCAN+rVV10 overbound by a mean 12% (28% in the four with a halogen), where RPBE erred by 5%. RPBE has no dispersion term, so can put a state that dispersion binds, as it does a large adsorbed molecule, far too high. The methods' agreement is therefore also counted without it."], "agreement": {"margin": 0.03, "all methods but RPBE": {"on_each_pair's_order": {"agree": 1, "disagree": 0}}, "all methods": {"on_each_pair's_order": {"agree": 1, "disagree": 0}}, "rev-vdW-DF2 against r²SCAN+rVV10": {"on_each_pair's_order": {"agree": 1, "disagree": 0}, "mean_difference": -0.485, "mean_absolute_difference_as_percent_of_the_mean_size": 8.7}, "RPBE against r²SCAN+rVV10": {"on_each_pair's_order": {"agree": 1, "disagree": 0}, "mean_difference": -2.4, "mean_absolute_difference_as_percent_of_the_mean_size": 43.2}}}]}